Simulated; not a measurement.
{"formula": "BaLuCuSe3", "space_group": "Cmcm", "property": "refractive index and optical absorption", "method": {"name": "r²SCAN+rVV10 by independent particles, moved to HSE06's gap, without excitons, local fields, phonons or spin–orbit coupling", "program": "dft", "known_error": "In our tests on 54 crystals with direct gaps over 1.2 eV, it missed the refractive index measured below the gap by 3% on average, while Abbe numbers were about a quarter too high, and absorption near the edge was often only half the measured."}, "notes": ["The onsets share the error of HSE06's gap. In our tests on 80 compounds of Cu or Ag, HSE06 missed the measured gap by 0.35 eV on average, and was usually too narrow.", "Coordinates of k are in the reciprocal axes of the conventional cell.", "The remaining notes are on the crystal's structure and ground state.", "r²SCAN+rVV10 puts Cu's and Ag's filled d levels too high, so such a compound's gap is typically 0.6 to 1.1 eV too narrow, and can close."], "caution": "Some of these results are doubtful; see the notes after them.", "structure": {"cell": {"a": 4.102, "b": 13.871, "c": 10.422}, "sites": [["Ba", "4c", 0, 0.2531, 0.25], ["Lu", "4a", 0, 0, 0], ["Cu", "4c", 0, 0.5335, 0.25], ["Se", "4c", 0, 0.9331, 0.25], ["Se", "8f", 0, 0.3667, 0.5572]], "relaxed_in": "r²SCAN+rVV10", "starting_structure": "a calculated one, made by putting other elements into a structure from the Materials Project or the Crystallography Open Database and relaxing it with the learned potential PET-OMat"}, "values": {"refractive_index_at_long_wavelengths": 2.57, "electronic_permittivity": 6.6, "refractive_index_at_589_nm": 2.76, "refractive_index_at_589_nm_by_polarisation": {"along a": 2.79, "along b": 2.7, "along c": 2.78}, "birefringence_at_long_wavelengths": 0.071, "birefringence_at_589_nm": 0.089, "abbe_number": null, "onset_of_direct_absorption_at_1_per_μm_eV": 2.55, "onset_above_band_gap_eV": 0.81, "onset_of_direct_absorption_at_10_per_μm_eV": 3.75, "direct_absorption_at_589_nm_per_μm": 0.0052, "efficiency_of_an_ideal_solar_cell_0.5_μm_thick_by_direct_absorption_percent": 8.4}, "ground_state": {"method": "r²SCAN+rVV10", "program": "dft", "energy_above_hull_meV_per_atom": 0, "magnetic_order": "none"}, "notes_on_the_results": {"notes": ["Every transition is moved up by 0.67 eV, which makes the least direct gap 2.07 eV, as in HSE06. The band gap in HSE06 is 1.74 eV, and without phonons nothing is absorbed between the two.", "The transition across r²SCAN+rVV10's least direct gap, at the zone-boundary point k = (0, 1, 0), is forbidden or nearly so: its Kane energy 2|p|²/m is under 0.01 eV. The first transition at that point whose mean Kane energy is 1 eV or more lies 1.74 eV higher.", "Direct absorption that is under 1 per μm, but can still matter in a thick piece, begins at the least direct gap of 2.07 eV.", "Some polarisation reaches 1 per μm at 2.46 eV, and at 3.00 eV all of them do, a spread of 0.54 eV. By axis, it is first reached at 2.46 eV along a, 2.53 eV along b and 3.00 eV along c.", "Up to 9 eV, the mean ε₂, smoothed by 0.1 eV, has peaks of 13 at 4.3 eV and 8.8 at 7.4 eV.", "Light of 589 nm lies above the direct gap, so the index there is the real part of a complex one, which we haven't tested and which can change fast with the wavelength. The mean index rises by 0.1897 from 656 to 486 nm, for an Abbe number of 9.3, which doesn't count, since the crystal absorbs at or near those wavelengths.", "Sunlight (AM1.5G) offers 21.4 mA/cm² above the band gap of 1.74 eV, of which a film 500 nm thick on a mirror, with no reflection at its front, absorbs 6.5 by direct transitions. With only the radiative loss of a perfect absorber with that gap, a film's efficiency would be 8.4%. With so indirect a gap a real film also absorbs with a phonon's help, as silicon does, and could be far more efficient.", "Spin–orbit coupling, which is left out, narrows the band gap by 0.06 eV, and may move the onsets by as much."]}, "run_times": {"this_property": ["HSE06 single point with band energies (12 atoms, 81 k-points, bands at 3 k-points): 55 s on 16 vCPUs (Intel Xeon).", "r²SCAN+rVV10 single point with independent-particle optics (12 atoms, 81 k-points, 177 bands, k·p interpolation between the k-points): 2.9 min on 4 vCPUs (Intel Xeon).", "r²SCAN+rVV10 single point with independent-particle optics (12 atoms, 81 k-points, 1 k-point for the optics, 39 empty bands): 73 s on 4 vCPUs (Intel Xeon).", "Together these used 31 vCPU-minutes."]}}